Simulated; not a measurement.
{"material": "Sn(100) on TiC(001) (rock salt structure)", "family": "metal films on conducting carbides and nitrides", "design": {"metal": "Sn(100)", "substrate": "TiC(001)"}, "interface": "Sn(100) on TiC(001) (rock salt structure)", "metal_structure": "β-tin", "model": "A clean film on a clean face, at 0 K. It is strained to a common cell with at least six of its atoms to a layer, and never to a smaller one or a multiple of that, even where the two lattices match, so it usually meets the face at many different sites. The work of adhesion is the work to part them, or twice the metal's surface energy if that is less. The contact angle follows from it by the Young–Dupré equation.", "method": "r²SCAN+rVV10 with PAW at 450 eV, in the DFT code. The learned potential PET-MAD searched for the face's reconstruction and the film's placing, and DFT relaxed the lowest that it found, with the ceramic's lower half held and the film's outer layers rigid. There is no dipole correction. Each material's crystal and surface energy, and an insulator's band edges, were calculated once beforehand, and aren't among this design's timed runs.", "check_against_measurements": {"summary": "The work of adhesion was compared with published wetting, mostly read at second hand (Samsonov 1980, Xiao 1996, Nicholas 1998, Frage 2002, and others). Nearly all is of liquid drops, whose works were divided by 0.78, the median ratio of the liquids' measured tensions to the calculated surface energies. Only six pairs on these crystals were scored, too few for a verdict. Changes between Ag, Cu, Co and Ni on TiN were 0.89 J/m² off, against 1.68 for predicting none. The one change of substrate was 2.7 J/m² off, against a single doubtful angle for Co on ZrN, so the least change is supported only for a change of metal. On TiN and TiC, Ag, Cu, Co and Sn came out 0.5 to 1.2 J/m² too high. Pairs that reacted in the laboratory or were disputed were left out, though some are allowed here, such as Co on TiC. The angle was not scored, and the height is unchecked. Those six are all on the rock salt structure. Two that were found later, Cu on Mo₂C and Ag on Ti₂SnC, were missed by 0.1 and 0.2 J/m². The second was calculated to wet fully, so its value is just twice silver's surface energy. The other structures are unchecked, as are films of Sb, Bi and compounds.", "properties": {"work of adhesion": {"bar": "missed, with an error in a change of 1.30 J/m² where at most 0.45 was allowed, on 4 independent changes where 8 were needed", "least_change_taken_as_resolved": "1.5 J/m²"}}}, "caution": "Some of these results are doubtful; see the notes after them.", "work_of_adhesion_J_per_m2": 1.19, "work_to_part_J_per_m2": 1.56, "work_to_part_before_sides_relax_J_per_m2": 1.84, "work_to_part_by_PET_MAD_J_per_m2": 1.34, "given_back_as_sides_relax_J_per_m2": {"film": 0.28, "ceramic": 0.01}, "contact_angle_degrees": 0, "metal_surface_energy_J_per_m2": 0.59, "ceramic_surface_energy_mean_of_both_faces_J_per_m2": 2.1, "first_layer_above_highest_ceramic_atom_angstrom": 2.32, "first_layer_to_nearest_ceramic_atom": {"Sn–C": {"least_angstrom": 2.31, "mean_angstrom": 2.32, "film_atoms": 10, "film_atoms_near_the_least": 10, "near_means_within_angstrom": 0.35}, "Sn–Ti": {"least_angstrom": 3.24, "mean_angstrom": 3.24, "film_atoms": 10, "film_atoms_near_the_least": 10, "near_means_within_angstrom": 0.35}}, "in_the_top_angstrom_of_a_cell_of_the_bare_face": "1 C and 1 Ti", "area_angstrom2": 93.3, "film_principal_strains": [0.0415, -0.0316], "angle_as_laid_between_film_shortest_in_plane_bond_and_face_shortest_repeat_degrees": 22.8, "k_mesh": [4, 2, 1], "registry": "Every atom of the first layer ends atop one C of the ceramic, within 0.02 Å sideways.", "structure_relaxed_by_PET_MAD": {"cell_angstrom": [[3.055, 6.111, 0.0], [-12.221, 6.111, 0.0], [0.0, 0.0, 28.827]], "elements": ["C", "C", "C", "C", "C", "C", "C", "C", "C", "C", "Ti", "Ti", "Ti", "Ti", "Ti", "Ti", "Ti", "Ti", "Ti", "Ti", "C", "C", "C", "C", "C", "C", "C", "C", "C", "C", "Ti", "Ti", "Ti", "Ti", "Ti", "Ti", "Ti", "Ti", "Ti", "Ti", "C", "C", "C", "C", "C", "C", "C", "C", "C", "C", "Ti", "Ti", "Ti", "Ti", "Ti", "Ti", "Ti", "Ti", "Ti", "Ti", "C", "C", "C", "C", "C", "C", "C", "C", "C", "C", "Ti", "Ti", "Ti", "Ti", "Ti", "Ti", "Ti", "Ti", "Ti", "Ti", "Sn", "Sn", "Sn", "Sn", "Sn", "Sn", "Sn", "Sn", "Sn", "Sn", "Sn", "Sn", "Sn", "Sn", "Sn", "Sn", "Sn", "Sn", "Sn", "Sn", "Sn", "Sn", "Sn", "Sn", "Sn", "Sn", "Sn", "Sn", "Sn", "Sn", "Sn", "Sn", "Sn", "Sn", "Sn", "Sn", "Sn", "Sn", "Sn", "Sn"], "positions_angstrom": [[-7.638, 7.637, 5.5], [-7.638, 10.692, 5.5], [-4.583, 4.582, 5.5], [-4.583, 7.637, 5.5], [-7.638, 4.582, 5.5], [-1.527, 4.582, 5.5], [-1.527, 7.637, 5.5], [-10.693, 7.637, 5.5], [1.528, 4.582, 5.5], [-1.527, 1.527, 5.5], [-9.166, 6.11, 5.599], [-9.166, 9.166, 5.599], [-3.055, 9.166, 5.599], [-6.11, 6.11, 5.599], [-6.11, 9.166, 5.599], [-3.055, 3.055, 5.599], [-3.055, 6.11, 5.599], [-9.166, 12.221, 5.599], [0.0, 3.055, 5.599], [0.0, 6.11, 5.599], [-9.166, 6.111, 7.687], [-9.166, 9.166, 7.687], [-6.111, 3.055, 7.687], [-6.111, 6.111, 7.687], [-6.111, 9.166, 7.687], [-3.055, 3.055, 7.687], [-3.055, 6.111, 7.687], [0.0, 0.0, 7.687], [-0.0, 3.055, 7.687], [-0.0, 6.111, 7.687], [-7.638, 7.638, 7.687], [-7.638, 10.694, 7.687], [-4.583, 4.583, 7.687], [-4.583, 7.638, 7.687], [-7.638, 4.583, 7.687], [-1.528, 4.583, 7.687], [-1.528, 7.638, 7.687], [-10.694, 7.638, 7.687], [1.528, 4.583, 7.687], [-1.528, 1.528, 7.687], [-7.637, 7.636, 9.865], [-7.638, 10.691, 9.864], [-4.582, 4.582, 9.865], [-4.582, 7.637, 9.864], [-7.637, 4.581, 9.864], [-1.527, 4.581, 9.865], [-1.527, 7.637, 9.865], [-10.693, 7.635, 9.864], [1.528, 4.581, 9.865], [-1.527, 1.525, 9.865], [-9.164, 6.112, 9.833], [-9.165, 9.166, 9.834], [-6.11, 3.058, 9.829], [-6.11, 6.114, 9.833], [-6.111, 9.167, 9.833], [-3.054, 3.058, 9.834], [-3.053, 6.112, 9.834], [0.001, 0.0, 9.829], [-0.0, 3.058, 9.834], [0.0, 6.111, 9.833], [-9.166, 6.11, 12.023], [-9.168, 9.166, 12.022], [-6.111, 3.058, 12.024], [-6.109, 6.113, 12.024], [-6.111, 9.168, 12.022], [-3.057, 3.057, 12.024], [-3.054, 6.114, 12.022], [0.0, -0.001, 12.023], [-0.002, 3.054, 12.024], [0.002, 6.112, 12.024], [-7.636, 7.64, 11.933], [-7.636, 10.695, 11.926], [-4.58, 4.587, 11.926], [-4.581, 7.641, 11.925], [-7.637, 4.586, 11.926], [-1.526, 4.585, 11.933], [-1.525, 7.642, 11.924], [-10.692, 7.64, 11.924], [1.529, 4.583, 11.925], [-1.527, 1.529, 11.923], [-9.156, 18.328, 14.344], [-12.211, 18.337, 14.336], [-15.283, 15.282, 14.337], [-18.326, 18.325, 14.341], [-6.124, 15.271, 14.337], [-9.175, 15.263, 14.337], [-12.231, 15.275, 14.345], [-15.263, 18.334, 14.342], [-15.282, 21.386, 14.339], [-18.325, 24.436, 14.337], [-9.1, 12.052, 17.469], [-10.92, 14.477, 17.546], [-12.776, 16.916, 17.528], [-14.598, 19.369, 17.534], [-16.427, 21.824, 17.518], [-8.608, 16.504, 17.534], [-10.458, 18.945, 17.534], [-15.338, 15.255, 17.473], [-17.172, 17.707, 17.546], [-19.011, 20.165, 17.532], [-9.244, 17.326, 20.394], [-11.077, 19.77, 20.394], [-15.966, 16.103, 20.394], [-17.799, 18.548, 20.394], [-7.411, 14.881, 20.394], [-10.313, 13.659, 20.394], [-12.146, 16.104, 20.394], [-13.98, 18.548, 20.394], [-15.813, 20.992, 20.394], [-17.646, 23.436, 20.394], [-8.938, 11.826, 23.327], [-10.772, 14.27, 23.327], [-12.605, 16.714, 23.327], [-14.438, 19.159, 23.327], [-16.271, 21.603, 23.327], [-8.786, 16.715, 23.327], [-10.619, 19.159, 23.327], [-15.507, 15.492, 23.327], [-17.34, 17.937, 23.327], [-19.174, 20.381, 23.327]]}, "structure_relaxed_by_DFT": {"cell_angstrom": [[3.055, 6.111, 0.0], [-12.221, 6.111, 0.0], [0.0, 0.0, 28.827]], "elements": ["C", "C", "C", "C", "C", "C", "C", "C", "C", "C", "Ti", "Ti", "Ti", "Ti", "Ti", "Ti", "Ti", "Ti", "Ti", "Ti", "C", "C", "C", "C", "C", "C", "C", "C", "C", "C", "Ti", "Ti", "Ti", "Ti", "Ti", "Ti", "Ti", "Ti", "Ti", "Ti", "C", "C", "C", "C", "C", "C", "C", "C", "C", "C", "Ti", "Ti", "Ti", "Ti", "Ti", "Ti", "Ti", "Ti", "Ti", "Ti", "C", "C", "C", "C", "C", "C", "C", "C", "C", "C", "Ti", "Ti", "Ti", "Ti", "Ti", "Ti", "Ti", "Ti", "Ti", "Ti", "Sn", "Sn", "Sn", "Sn", "Sn", "Sn", "Sn", "Sn", "Sn", "Sn", "Sn", "Sn", "Sn", "Sn", "Sn", "Sn", "Sn", "Sn", "Sn", "Sn", "Sn", "Sn", "Sn", "Sn", "Sn", "Sn", "Sn", "Sn", "Sn", "Sn", "Sn", "Sn", "Sn", "Sn", "Sn", "Sn", "Sn", "Sn", "Sn", "Sn"], "positions_angstrom": [[-7.638, 7.637, 5.5], [-7.638, 10.692, 5.5], [-4.583, 4.582, 5.5], [-4.583, 7.637, 5.5], [-7.638, 4.582, 5.5], [-1.527, 4.582, 5.5], [-1.527, 7.637, 5.5], [-10.693, 7.637, 5.5], [1.528, 4.582, 5.5], [-1.527, 1.527, 5.5], [-9.166, 6.11, 5.599], [-9.166, 9.166, 5.599], [-3.055, 9.166, 5.599], [-6.11, 6.11, 5.599], [-6.11, 9.166, 5.599], [-3.055, 3.055, 5.599], [-3.055, 6.11, 5.599], [-9.166, 12.221, 5.599], [0.0, 3.055, 5.599], [0.0, 6.11, 5.599], [-9.166, 6.111, 7.687], [-9.166, 9.166, 7.687], [-6.111, 3.055, 7.687], [-6.111, 6.111, 7.687], [-6.111, 9.166, 7.687], [-3.055, 3.055, 7.687], [-3.055, 6.111, 7.687], [0.0, 0.0, 7.687], [0.0, 3.055, 7.687], [0.0, 6.111, 7.687], [-7.638, 7.638, 7.687], [-7.638, 10.694, 7.687], [-4.583, 4.583, 7.687], [-4.583, 7.638, 7.687], [-7.638, 4.583, 7.687], [-1.528, 4.583, 7.687], [-1.528, 7.638, 7.687], [-10.694, 7.638, 7.687], [1.528, 4.583, 7.687], [-1.528, 1.528, 7.687], [-7.638, 7.639, 9.852], [-7.638, 10.693, 9.851], [-4.582, 4.585, 9.851], [-4.583, 7.639, 9.85], [-7.638, 4.584, 9.85], [-1.527, 4.584, 9.853], [-1.527, 7.639, 9.85], [-10.693, 7.638, 9.85], [1.527, 4.582, 9.851], [-1.528, 1.529, 9.85], [-9.164, 6.111, 9.815], [-9.167, 9.164, 9.815], [-6.111, 3.057, 9.814], [-6.11, 6.112, 9.815], [-6.113, 9.166, 9.815], [-3.054, 3.058, 9.815], [-3.054, 6.11, 9.815], [0.0, -0.001, 9.814], [-0.001, 3.057, 9.815], [-0.002, 6.11, 9.815], [-9.165, 6.109, 12.016], [-9.169, 9.163, 12.016], [-6.111, 3.059, 12.015], [-6.108, 6.114, 12.016], [-6.111, 9.168, 12.014], [-3.056, 3.056, 12.019], [-3.053, 6.115, 12.017], [0.0, -0.002, 12.016], [-0.002, 3.053, 12.019], [0.002, 6.113, 12.018], [-7.638, 7.638, 11.914], [-7.637, 10.693, 11.906], [-4.582, 4.586, 11.907], [-4.582, 7.641, 11.903], [-7.639, 4.585, 11.904], [-1.527, 4.584, 11.919], [-1.526, 7.642, 11.902], [-10.695, 7.636, 11.903], [1.527, 4.581, 11.907], [-1.529, 1.527, 11.9], [-9.154, 18.336, 14.343], [-12.208, 18.343, 14.336], [-15.288, 15.287, 14.328], [-18.32, 18.326, 14.338], [-6.129, 15.266, 14.332], [-9.179, 15.266, 14.341], [-12.231, 15.277, 14.346], [-15.26, 18.339, 14.335], [-15.288, 21.389, 14.334], [-18.323, 24.438, 14.33], [-9.112, 12.076, 17.46], [-10.953, 14.501, 17.563], [-12.769, 16.945, 17.51], [-14.625, 19.363, 17.513], [-16.429, 21.834, 17.501], [-8.609, 16.457, 17.506], [-10.422, 18.903, 17.543], [-15.317, 15.224, 17.459], [-17.164, 17.69, 17.53], [-18.976, 20.158, 17.529], [-9.245, 17.326, 20.445], [-11.078, 19.77, 20.445], [-15.967, 16.104, 20.445], [-17.8, 18.548, 20.445], [-7.412, 14.882, 20.445], [-10.315, 13.66, 20.445], [-12.148, 16.104, 20.445], [-13.981, 18.548, 20.445], [-15.814, 20.992, 20.445], [-17.647, 23.436, 20.445], [-8.94, 11.826, 23.379], [-10.773, 14.271, 23.379], [-12.606, 16.715, 23.379], [-14.439, 19.159, 23.379], [-16.272, 21.603, 23.379], [-8.787, 16.715, 23.379], [-10.62, 19.159, 23.379], [-15.508, 15.493, 23.379], [-17.342, 17.937, 23.379], [-19.175, 20.381, 23.379]]}, "work_of_adhesion_is_capped": "The calculated work to part is larger than the metal's own work of cohesion, so the work of adhesion is the latter. The work to part is the interface's, and a margin of under about 0.1 J/m² doesn't settle which would break first.", "notes_on_the_results": {"warnings": ["The first layer's atoms have moved sideways against one another by 1.3 Å in rms, so that layer has turned or rearranged under the rest of the film, and the results are for that structure. In PET-MAD this placing takes 1.34 J/m² to part, against a median of 1.04 for all 16."]}, "run_times": ["search of a film's placings with PET-MAD (120 atoms): 78 s on 16 vCPUs (Intel Xeon).", "r²SCAN+rVV10 relaxation of a slab, 5 runs (40 to 120 atoms): 57 to 391 s each on 16 vCPUs (AMD EPYC)."]}